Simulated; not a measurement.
{"formula": "Mn3CuN", "space_group": "Pm-3m", "property": "dilute substitutional solute", "of": {"solute": "Ni"}, "method": {"name": "r²SCAN supercell, relaxed in a fixed cell and corrected for its strain", "program": "dft", "known_error": "In pure non-magnetic metals, plain r²SCAN missed 22 measured heats of solution by 0.13 eV on average and up to 0.5, 32 changes of volume by 0.6 Å³ and up to 3.8, with transition metals' the worst, and 18 bindings with a vacancy by 0.07 eV and up to 0.2, and all three heats at saturation were 0.3 to 0.7 eV too high; no compound was checked; no magnet was checked in this functional."}, "notes": ["One atom of Ni took the place of one of Cu or Mn or N in a ferromagnetic supercell of 60 atoms that repeats every 9.6 Å, and the atoms were relaxed in the fixed cell. Each of three unlike sites was calculated.", "The remaining notes are on the crystal's structure and ground state.", "r²SCAN can give a metal moments that are too large, or that the real one lacks, and can choose the wrong order.", "r²SCAN's large moments on Mn made several metals' volumes over 5% too large in our tests."], "caution": "Some of these results are doubtful; see the notes after them.", "values": {"replaces": "Cu", "heat_of_solution_from_its_element_eV": -0.2, "chemical_potential_of_the_replaced_atom_for_that_heat_from_its_element_eV": 0.0, "heat_of_solution_at_saturation_eV": 0.21, "change_of_volume_Å3_per_solute_atom": -2.2, "solute_moment_μB": 0.8}, "structure": {"cell": {"a": 3.936}, "sites": [["Mn", "3c", 0, 0.5, 0.5], ["Cu", "1a", 0, 0, 0], ["N", "1b", 0.5, 0.5, 0.5]], "relaxed_in": "r²SCAN", "starting_structure": "a calculated one from the Materials Project"}, "ground_state": {"method": "r²SCAN", "program": "dft", "energy_above_hull_meV_per_atom": 24, "magnetic_order": "ferromagnetic", "kind_of_order_is_decided_in_this_method": false}, "notes_on_the_results": {"notes": ["Its heat of solution on Cu is −0.20 eV, counted from ferromagnetic fcc Ni (space group Fm-3m), so dissolving it gives off heat. By these energies the host lies above a mixture of other phases, and so can't grow in equilibrium. The conditions that those would set stand in for its growth, with a chemical potential, counted from the element at 0 K, of 0.00 eV for Cu. The heat would be 0.27 eV on Mn and 3.36 eV on N. At saturation the heat on Cu is 0.21 eV, with chemical potentials, counted from the elements at 0 K, of −0.41 eV for Ni and 0.00 eV for Cu, in equilibrium with solid Mn₂Cu from our own calculations, solid MnCu₄ (structure by analogy) and solid MnNi from the Materials Project. That heat depends on how stable solid Mn₂Cu and solid MnCu₄ really are, for which only a predicted structure was used. The higher the heat at saturation, the less dissolves. The host lies 24 meV per atom above its competing phases of other formulas, and is taken as level with them for the chemical potentials, which is a convention: setting them by the host and some of those phases could move a heat by many times that much.", "With the Ni on Cu, relaxing moves the nearest atoms: 12 Mn by 0.03 Å inwards. The Ni stays on the site, and as nearest neighbours has 12 Mn at 2.76 Å. By the cell's stress and the host's bulk modulus, each atom of Ni would shrink the crystal by 2.2 Å³, or 18% of a mean atom's volume. The Ni has a moment of 0.82 μB, along the host's. It changes the crystal's net moment by +0.24 μB.", "On Mn the Ni would change the volume by −2.1 Å³, has a moment of 0.77 μB along the host's, and has 2 N at 1.91 Å. On N it would change the volume by +9.8 Å³, ends 2.19 Å off the site, has a moment of 0.70 μB along the host's, and has 4 Mn at 2.20 to 2.47 Å and 2 Cu at 2.33 Å.", "No site between the atoms was calculated. Each cell was relaxed again after the Ni had been pushed 0.3 Å off its place, so that no symmetry could hold it. That lowered the cell's energy by 2.15 eV for the lone Ni on N, and the results above are for that form. A lower form may still have been missed. Zero-point motion and the entropy of vibrations are left out.", "The remaining notes are on the crystal's structure and ground state.", "Learned potentials relaxed some other structures of this formula and put them higher, and DFT didn't calculate them, so one may still be lower.", "The magnetic order is undecided, since the lowest states are too close to rank with confidence."]}, "run_times": {"this_property": ["Choice of a supercell: 3 s on 16 vCPUs (AMD EPYC).", "r²SCAN single point, 3 runs (5 atoms, 2,592 k-points, spin-polarised): 62 to 68 s each on 4 vCPUs (AMD EPYC), summing to 3.3 min.", "r²SCAN single point, 12 runs (60 atoms, spin-polarised): from 54 s (3×3×3 k-mesh) to 14 min (6×6×6 k-mesh) on 16 vCPUs (AMD EPYC), summing to 43 min.", "r²SCAN relaxation in a fixed cell, 10 runs (60 atoms, 3×3×3 k-mesh, spin-polarised): from 57 s (4 steps) to 12 min (15 steps) on 16 vCPUs (AMD EPYC), summing to 32 min.", "Together these used 20 vCPU-hours.", "Its runs, timed or not, include those on the perfect crystal, but not any shared ones behind its elements' energies and its competing phases."]}}